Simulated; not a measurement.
{"formula": "Sc5TiAu6", "space_group": "Immm", "property": "magnetocrystalline anisotropy and orbital moments", "method": {"name": "r²SCAN with spin–orbit coupling, in the projected form, by second variation, summed by tetrahedra", "program": "dft", "known_error": "On 20 ferromagnetic metals in our tests, given their measured structures and orders, it had the measured easy direction for 16 and the anisotropy constant within a factor of two for 10, but another order can reverse its sign. r²SCAN has no unique form for spins that can tilt. On 60 random magnets with small cells, in the DFT code but with smearing, older PAW data and coarser k-meshes, the spin–orbit part in its multicollinear form, which we trust less, differed from the projected form's by a median of 21%, and had the other sign for 6. In the projected form, second variation came within 10% of self-consistent runs for 56 of the 58 of those that had both."}, "notes": ["These values belong to the calculated collinear order, which may well not be the real one, and another order would have others.", "With so heavy an element, second variation can be a third off a self-consistent result.", "The anisotropy is for 0 K, and includes the dipolar energy. We haven't tested the orbital moments against measurements.", "An element's sites are numbered as they come in the structure.", "The remaining notes are on the crystal's structure and ground state.", "r²SCAN can give a metal moments that are too large, or that the real one lacks, and can choose the wrong order."], "caution": "The crystal's structure or ground state is in some doubt; see the notes after the results.", "values": {"anisotropy_constant_MJ_per_m3": 0.13, "anisotropy_energy_meV_per_magnetic_atom": 0.19, "easy_axis": "c", "hard_axis": "b", "direction_is_clear_of_the_k_point_error": true, "spin_magnetisation_T": 0.11, "orbital_moments_μB": {"spins along c": {"Sc1": -0.003, "Sc3": 0.004, "Ti": -0.022, "Au1": 0.007}, "spins along a": {"Sc1": -0.005, "Sc3": 0.006, "Ti": -0.017, "Au1": 0.005}}}, "structure": {"cell": {"a": 4.737, "b": 6.864, "c": 14.072}, "sites": [["Sc", "2a", 0, 0, 0], ["Sc", "4i", 0, 0, 0.3477], ["Sc", "4j", 0.5, 0, 0.1728], ["Ti", "2d", 0.5, 0, 0.5], ["Au", "4h", 0, 0.2761, 0.5], ["Au", "8l", 0, 0.2387, 0.1704]], "relaxed_in": "r²SCAN", "starting_structure": "a calculated one from the Alexandria database"}, "ground_state": {"method": "r²SCAN", "program": "dft", "energy_above_hull_meV_per_atom": 37, "magnetic_order": "ferromagnetic", "kind_of_order_is_decided_in_this_method": false}, "notes_on_the_results": {"notes": ["Spin–orbit coupling is added to the collinear state by second variation. In r²SCAN the spin moments within atomic spheres are Sc1 0.06, Sc2 0.11, Ti 1.46 μB.", "The easiest direction is c. Spins along a cost 0.187 meV per magnetic atom more, and along b, the hardest, 0.820. The barrier between the first two is K = 0.131 MJ/m³, to within about 0.062 from the k-points and how they are summed.", "In meV per magnetic atom, the energy along a less that along c is made of +0.078 from spin–orbit coupling in second variation with smearing, +0.114 from removing the smearing and −0.005 from the dipolar fields between the atoms (without a sample's shape). Half the change in each element's spin–orbit energy is Sc +0.009, Ti −0.013, Au +0.053. That splits what two elements cause together equally between them, and would add up to the first part if second order were exact. Here the shares add up to +0.049, which is far from it, so they are at best a rough guide to which element causes the anisotropy.", "Orbital moments are means over a site's atoms, projected on orthogonalised (Löwdin) atomic orbitals, in second variation, and positive where parallel to the atom's spin.", "The anisotropy field 2|K|/M would be 2.89 T and the hardness 3.55, but no field, magnetic hardness or energy product is given as a value where μ₀M is under 0.2 T.", "The dipolar part is summed over the spin density of the run without spin–orbit coupling. It leaves out each atom's field on itself, taking an atom to be all the points that lie nearest to it.", "In its projected form, r²SCAN sees the spin density only along the direction that is being tested, so a tilt of the spins away from that direction has no exchange field.", "The finest k-mesh has 1,944 points. The directions' energies are summed on it by tetrahedra, which have no smearing but converge more slowly with the k-mesh. The density, the spin and orbital moments and the elements' shares have a Gaussian smearing of 0.1 eV. The PAW data and the cutoff, of 462 eV, are the defaults of the DFT code.", "The remaining notes are on the crystal's structure and ground state.", "The magnetic order is undecided, since the lowest states are too close to rank with confidence."]}, "run_times": {"this_property": ["r²SCAN single point (12 atoms, 243 k-points, spin-polarised): 21 s on 8 vCPUs (Intel Xeon).", "NumPy and SciPy, dipolar sum over the spin density: 4 s on 8 vCPUs (Intel Xeon).", "r²SCAN single point with force-theorem magnetic anisotropy, continued from the converged state (12 atoms, 243 k-points, 1,944-point k-mesh for the non-self-consistent bands, spin-polarised): 3.2 min on 8 vCPUs (Intel Xeon).", "Together these used 29 vCPU-minutes."]}}